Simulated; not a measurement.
{"formula": "CeSb", "space_group": "P4/mmm", "property": "Mössbauer parameters", "of": {"nucleus": "121Sb"}, "method": {"name": "r²SCAN+rVV10", "program": "dft", "known_error": "In our tests its isomer shifts missed 16 measured ones by 0.5 mm/s on average, and its quadrupole couplings missed 83 measured ones of various elements, three of them Sb's, by 10% in the median."}, "notes": ["The parameters are for atoms at rest. Velocities are for the γ ray of 37.13 keV. The coupling is eQVzz, for the ground level's tabulated quadrupole moment Q of −543 mb (Stone, IAEA, INDC(NDS)-0833, 2021).", "The hyperfine field rests on the calculated magnetic order, leaves out its orbital and dipolar parts, and isn't given as a value. At Sb in Pd₂MnSb it was 15% too large (Phys. Rev. C 13, OSTI 7362589).", "The isomer shift is against InSb, from the density at the nucleus by a straight line that is fitted to the measured shifts of 16 sites. In our tests that line put InSb itself at +0.47 mm/s, and not at zero. How well it ranks similar crystals hasn't been tested.", "Spin–orbit coupling is left out, which can move the gradients at and beside Ce and Sb. In our tests it moved some heavy elements' by next to nothing, and Bi's in Bi₂Se₃ by over half.", "The gradients are those of the magnetic state, whose order, uneven filling of the orbitals or slight distortion can give a site a gradient or an asymmetry that the structure's symmetry forbids.", "The remaining notes are on the crystal's structure and ground state.", "A real form can lie above another if it is made at high pressure or temperature. DFT can also misrank two forms, as r²SCAN puts rutile above anatase, and hcp Co above bcc.", "r²SCAN leaves the 4f electron of trivalent Ce at the Fermi level, which can make an insulator a metal. A partly filled 4f shell has several states in r²SCAN, and a calculation can end in one that is up to 0.1 eV per atom above the lowest.", "r²SCAN+rVV10 can give a metal moments that are too large, or that the real one lacks, and can choose the wrong order."], "caution": "The crystal's structure or ground state is in some doubt; see the notes after the results.", "structure": {"cell": {"a": 4.082, "c": 3.475}, "sites": [["Ce", "1a", 0, 0, 0], ["Sb", "1d", 0.5, 0.5, 0.5]], "relaxed_in": "r²SCAN+rVV10", "starting_structure": "a calculated one from the Materials Project"}, "values": {"sites": {"Sb": {"isomer_shift_mm_per_s": 0.42, "quadrupole_coupling_mm_per_s": -9.69, "Vzz_1e21_V_per_m2": 22.1, "asymmetry": 0.02, "Vzz_axis": "along c (towards a neighbouring Sb)", "contact_hyperfine_field_T": null}}}, "ground_state": {"method": "r²SCAN+rVV10", "program": "dft", "energy_above_hull_meV_per_atom": 245, "magnetic_order": "antiferromagnetic", "kind_of_order_is_decided_in_this_method": false}, "notes_on_the_results": {"notes": ["At Sb the calculation gives a contact hyperfine field of zero.", "By Löwdin's projections, Sb's valence shell holds 1.57 s and 3.66 p electrons, of which the p orbital along the axis of Vzz holds 1.10 electrons, and the two across it 1.28 each on average. These counts move charge from anions to cations, so they compare only between sites with like neighbours, and to about 0.03 electron. In our tests an imbalance of under 0.2 electron followed the gradient poorly. In a few test crystals an s electron was worth about −19 mm/s of shift, and a p electron +1.", "The remaining notes are on the crystal's structure and ground state.", "The crystal lies 245 meV per atom above another structure of this formula, one from the Materials Project in space group Fm-3m.", "The magnetic order is undecided, since the lowest states are too close to rank with confidence.", "In its magnetic order, a distortion strains the crystal by up to 0.4%, which is averaged out in the structure that is given.", "The search for the ground state has two passes, and its times and messages cover both. That descent is used where it ends clearly lower. The competing phases had no such descent, so a magnetic one may have a lower state too, which would raise the crystal against it.", "The filling of the orbitals can lower the symmetry, and so split sites and k-points that would be equivalent. The space group, polarity and names of k-points here are those of the structure with any slight distortion averaged out. To within 0.01 Å, the relaxed atoms themselves have the space group P2/m."]}, "run_times": {"this_property": ["r²SCAN+rVV10 single point with electric field gradients (4 atoms, 8,568 k-points, spin-polarised): 6.5 min on 16 vCPUs (Intel Xeon).", "r²SCAN+rVV10 single point with electric field gradients (4 atoms, 3,332 k-points, spin-polarised): 19 min on 4 vCPUs (Intel Xeon).", "r²SCAN+rVV10 single point (4 atoms, 1,824 k-points, spin-polarised): 4.2 min on 4 vCPUs (Intel Xeon).", "Together these used 3.2 vCPU-hours."]}}